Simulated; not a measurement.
{"formula": "Na2MnPuS4", "space_group": "P2/m", "property": "effective masses", "method": {"name": "r²SCAN without spin–orbit coupling or phonons, as the bare bands' conductivity masses, averaged over each edge's carriers at 300 K", "program": "The DFT code and BoltzTraP2 26.3.1", "known_error": "We have no test on magnets or on bands as narrow as its electrons', whose masses depend strongly on the functional, and whose real carriers often hop as small polarons."}, "notes": ["A carrier's mass is the harmonic mean over directions.", "The distance to the next band is the least at one k-point, among the states within 0.1 eV of the edge.", "The moments are held in their order, which a real crystal may have lost at 300 K. Another order, even of nearly the same energy, can halve or double a heavy mass.", "Values are capped at 50 mₑ. A heavier mass is only rough, and the interpolation's noise can make it far too light.", "In reality an actinide's 5f bands are much changed by spin–orbit coupling and by correlation, which are left out, so the figures for any edge that is made of them are only a rough guide.", "The remaining notes are on the crystal's structure and ground state.", "A partly filled 5f shell has several states in r²SCAN, and a calculation can end in one that is up to 0.1 eV per atom above the lowest, with another gap and another ranking of the magnetic orders.", "r²SCAN puts the filled 5f levels of plutonium too high and the empty ones too low, so the real gap may be much wider than r²SCAN's.", "r²SCAN can choose the wrong magnetic order, or give one to a crystal that really has none."], "caution": "Some of these results are doubtful; see the notes after them.", "values": {"electron_mass_mₑ": 32, "electron_masses_by_direction_mₑ": {"at 2° from a": 19, "along b": 29, "at 2° from the normal to the ab plane": "over 50"}, "electron_density_of_states_mass_mₑ": 20, "effective_density_of_conduction_states_at_300_K_per_cm3": 2.3e+21, "distance_to_the_next_conduction_band_of_its_spin_eV": 0.0, "hole_mass_mₑ": 1.4, "hole_masses_by_direction_mₑ": {"along b": 0.94, "at 6° from [101]": 1.1, "at 3° from [10−1]": 5.3}, "hole_density_of_states_mass_mₑ": 1.6, "effective_density_of_valence_states_at_300_K_per_cm3": 5.1e+19, "distance_to_the_next_valence_band_of_its_spin_eV": 0.26}, "structure": {"cell": {"a": 6.56, "b": 3.933, "c": 6.963, "beta": 108.51}, "sites": [["Na", "1a", 0, 0, 0], ["Na", "1e", 0.5, 0.5, 0], ["Mn", "1f", 0, 0.5, 0.5], ["Pu", "1g", 0.5, 0, 0.5], ["S", "2m", 0.2348, 0, 0.7186], ["S", "2n", 0.2515, 0.5, 0.2742]], "relaxed_in": "r²SCAN", "starting_structure": "a calculated one from the Alexandria database"}, "ground_state": {"method": "r²SCAN", "program": "dft", "energy_above_hull_meV_per_atom": 28, "magnetic_order": "antiferromagnetic"}, "notes_on_the_results": {"notes": ["Electrons: 19.1 mₑ at 2° from a, 29.0 along b and 160 at 2° from the normal to the ab plane, with a harmonic mean of 32.3. Their density-of-states mass, with all bands and valleys, is 20.5 mₑ. At the edge's own wavevector, the next band of its spin lies 0.14 eV higher. Among the states within 0.1 eV of the edge, that vertical distance falls to zero.", "The gap of these bands, 0.44 eV, is well under HSE06's, 1.29, so their edges may be other states than the real ones, or have other shapes.", "The real crystal may be a metal, without these band edges.", "The magnetic cell is twice as large as the crystal's primitive cell. That folds the bands, so the next band can be the same one, brought from another wavevector.", "The remaining notes are on the crystal's structure and ground state.", "The ground state's moments on plutonium are the spins alone, without the orbital moments that spin–orbit coupling brings. The real moments on plutonium, and their order, may be quite different, or they may vanish.", "In its magnetic order, a distortion shifts atoms by up to 0.03 Å, which is averaged out in the structure that is given."]}, "run_times": {"this_property": ["r²SCAN single point with band energies, 6 runs (16 atoms, 320 k-points, spin-polarised): from 82 s (bands at 55 k-points) to 7.4 min (bands at 320 k-points) on 16 vCPUs, summing to 29 min.", "BoltzTraP2, band interpolation and Boltzmann transport (16 atoms, 10 bands, 567 irreducible k-points): 10 s on 4 vCPUs (AMD EPYC).", "Together these used 7.8 vCPU-hours."]}}